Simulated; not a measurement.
{"material": "amorphous Fe₅₅B₂₀Co₂₀Ta₅", "nominal_atomic_percent": {"B": 20.0, "Co": 20.0, "Fe": 55.0, "Ta": 5.0}, "how_its_cells_were_made": "The learned potential PET-OMat-S 1.0 cooled 4 melts of about 100 atoms (starting temperature 2600 to 3000 K) at 72 to 81 K/ps, with its pressure corrected to DFT's, to 45% of their starting temperature, and then to 300 K in a few ps. VASP, in r²SCAN at one k-point, with collinear spin from a ferromagnetic start, then relaxed each glass's atoms and volume at 0 K. So fast a quench leaves more disorder than a real glass has, and the composition may really crystallise or unmix.", "cell": "Number 3 of 4. One cell's values scatter about the glass's.", "atoms_in_the_cell": {"B": 19, "Co": 20, "Fe": 54, "Ta": 5}, "structure": {"method": "A learned potential's quench, relaxed in r²SCAN by VASP.", "cubic_cell_side_angstrom": 10.15, "positions_angstrom": {"B": [[2.77, 7.96, 2.03], [6.33, 3.66, 4.35], [7.28, 3.51, 2.84], [9.7, 9.08, 3.28], [8.11, 5.43, 9.07], [5.3, 6.34, 2.69], [10.1, 6.38, 1.74], [4.72, 0.41, 2.5], [2.8, 6.46, 6.85], [5.44, 4.43, 5.68], [4.37, 8.59, 5.17], [8.72, 2.46, 6.16], [5.14, 2.63, 0.48], [8.17, 7.69, 5.69], [5.07, 0.15, 6.63], [0.36, 4.22, 5.39], [1.33, 1.27, 6.01], [9.79, 0.48, 8.48], [5.84, 7.39, 7.95]], "Co": [[1.32, 1.9, 1.96], [9.34, 3.09, 2.42], [1.7, 0.67, 9.47], [0.02, 2.26, 4.51], [1.05, 0.14, 4.28], [9.33, 0.71, 2.53], [8.11, 10.1, 9.9], [4.73, 8.65, 1.95], [7.74, 6.73, 7.49], [9.56, 6.06, 5.52], [2.35, 8.07, 5.58], [1.41, 7.29, 0.74], [7.03, 5.43, 3.23], [9.52, 0.67, 6.21], [1.59, 3.71, 3.38], [9.91, 1.52, 0.18], [1.91, 7.46, 8.38], [6.91, 3.25, 6.39], [2.26, 5.35, 9.83], [6.32, 8.5, 6.24]], "Fe": [[0.67, 4.38, 1.12], [3.39, 1.14, 1.02], [9.4, 3.67, 9.5], [0.37, 2.29, 7.67], [5.41, 8.31, 9.85], [5.46, 0.09, 4.41], [8.48, 3.95, 4.68], [8.32, 5.35, 1.12], [9.96, 6.25, 9.57], [7.96, 7.73, 9.54], [8.56, 9.16, 7.43], [8.57, 7.28, 3.49], [1.96, 2.99, 9.6], [2.81, 2.06, 7.48], [6.12, 7.78, 4.0], [3.12, 9.47, 3.51], [5.96, 5.11, 7.58], [5.46, 2.25, 2.61], [6.21, 6.08, 9.7], [4.63, 6.52, 5.93], [8.79, 4.45, 7.25], [6.34, 9.77, 8.28], [3.23, 1.78, 3.53], [8.07, 9.5, 4.64], [7.01, 0.85, 6.29], [4.37, 4.23, 9.46], [3.9, 0.25, 8.69], [6.74, 7.18, 1.58], [1.94, 5.74, 5.01], [4.03, 6.41, 8.56], [3.02, 8.72, 10.08], [7.57, 1.77, 4.05], [4.09, 6.39, 1.03], [3.71, 4.38, 6.82], [8.16, 1.86, 8.21], [9.26, 8.23, 1.37], [3.19, 0.32, 5.79], [4.86, 2.25, 5.41], [3.29, 3.6, 1.49], [9.97, 5.22, 3.38], [6.9, 3.82, 9.34], [10.13, 8.49, 5.34], [2.18, 3.08, 5.47], [4.02, 8.49, 7.37], [5.56, 0.51, 0.39], [3.68, 7.13, 3.69], [5.77, 4.49, 1.44], [1.06, 7.63, 3.33], [1.18, 9.64, 1.67], [2.16, 5.76, 2.36], [1.36, 9.7, 7.33], [10.05, 7.3, 7.41], [0.2, 8.88, 9.46], [7.03, 5.86, 5.43]], "Ta": [[5.38, 2.17, 8.17], [4.18, 4.59, 3.8], [7.51, 2.23, 0.94], [1.27, 4.81, 7.53], [7.08, 9.7, 2.24]]}}, "density": {"method": "The volume that VASP's r²SCAN gave after the learned potential's quench.", "known_error": "Against 31 measured amorphous metals it was 3% high on average, and its root-mean-square error in a change was 9%.", "g_per_cm3": 8.42}}